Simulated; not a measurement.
{"formula": "Ba2CaTeO6", "space_group": "Fm-3m", "property": "point defect", "of": {"defect": "La on Ca's site"}, "method": {"name": "HSE06 supercell at one k-point, with the atoms held where r²SCAN left them after a search in PBEsol, and corrected for its size", "program": "VASP 6.6.1, with our DFT code for the band gap and the permittivities, and pydefect 0.10.1 for the correction", "known_error": "Twenty donors' levels were 0.13 eV from measured ones on average, but the eight deeper than 0.1 eV were 0.3 off and the worst 1.2."}, "notes": ["Charges from +1 to −1 were calculated, in a supercell of 60 atoms whose images lie 10.3 Å apart. There, at one mean-value k-point, away from Γ, VASP relaxed ten defect structures with PBEsol, and then, with r²SCAN, the best at each charge that the defect held. A relaxation stops, often at its first step in the second functional, once it is predicted to gain under 4 meV more in the first or 8 meV in the second, and that gain is counted. One that runs out of steps may have up to 50 meV left. The size correction (after Kumagai and Oba) uses a static permittivity of 17.1.", "Where La has a partly filled d or f shell, its levels are less sure, since its structures and spins come from semilocal functionals, and a hybrid too can misplace such a shell.", "This La has its usual valence at a charge of +1, so at −1 the last electrons may be trapped on the host's atoms beside it. Only the nearest neighbours are listed, so longer bonds may be left out.", "The remaining notes are on the crystal's structure and ground state.", "The gap in r²SCAN is typically 20 to 30% too narrow, by our tests."], "caution": "Some of these results are doubtful; see the notes after them.", "structure": {"cell": {"a": 8.409}, "sites": [["Ba", "8c", 0.25, 0.25, 0.25], ["Ca", "4a", 0, 0, 0], ["Te", "4b", 0.5, 0.5, 0.5], ["O", "24e", 0.2705, 0, 0]], "relaxed_in": "r²SCAN", "starting_structure": "a calculated one from the Materials Project"}, "values": {"host_band_gap_eV": 5.22, "stable_charges": null, "transition_levels": [{"charges": "+1/-1", "above_valence_band_eV": null, "below_conduction_band_eV": null}]}, "ground_state": {"method": "r²SCAN", "program": "our DFT code", "energy_above_hull_meV_per_atom": 0, "magnetic_order": "none"}, "notes_on_the_results": {"notes": ["VASP then ran HSE06 on three of the defect's structures and on the perfect cell, with the atoms held. Those are the states that were stable in r²SCAN or might become so, with any other spin that lay lowest in PBEsol but that neither of the two could hold, and the hybrid hasn't tested any other charge. The valence-band top is the perfect cell's highest level, moved by r²SCAN's step from its k-point to the true top, and the gap of 5.2 eV is HSE06's by our DFT code. These values leave out spin–orbit coupling, which hardly changes the ground state's gap.", "As the Fermi level rises through the gap, the defect's charge seems to go from +1 to −1. (+1/−1) isn't settled: at a charge of 0, the study in r²SCAN, with self-interaction taken out, traps its electron, and the hybrid binds it less than that study does, and by under 0.6 eV if at all, on a structure from that study. Whatever that state's energy, the charges +1 and −1 cross 4.44 eV above the valence-band top and 0.79 eV below the conduction-band bottom, so the donor level is at least that deep. The charge of −1 may not be stable at all, since the state at a charge of 0 may lie lower.", "Counting from the valence-band top, the study from r²SCAN's energies, in the same gap, has (+1/0) at 4.25 eV; (0/−1) unsettled at 4.84 eV. That study's energy at a charge of 0 isn't plain r²SCAN's, whose self-interaction tends to spread a carrier. The trapped electron's energy is taken from its orbital, as calculated in the same structure without that carrier. Not all of that study's levels are settled.", "At a charge of +1, it has 6 O at 2.31 Å, where Ca had 6 O at 2.27 Å. At a charge of −1, it has 6 O at 2.15 to 2.35 Å, where Ca had 6 O at 2.27 Å.", "With self-interaction taken out, the study in r²SCAN traps an electron 0.97 eV from the conduction-band bottom, at a charge of 0. Methods can differ by half an eV or more on such a carrier, even on one structure.", "These further numbers aren't settled. A state at a charge of 0 isn't counted, since a carrier is bound less than in r²SCAN with its self-interaction taken out. If it is counted, then by HSE06's own states, at +1, 0 and −1, the metastable (+1/0) lies 0.43 eV below the conduction-band bottom.", "HSE06 often makes so wide a gap too narrow, by a few tenths of an eV or, in the widest, by over 2 eV, so levels may lie further from one edge or both than is given, and one just inside the true gap may be missed."]}, "run_times": {"this_property": ["Our DFT code, HSE06 single point with band energies (10 atoms, 4×4×4 k-mesh, bands at 1 k-point): 30 s on 16 vCPUs (AMD EPYC).", "Our DFT code, r²SCAN single point with band energies (10 atoms, 5×5×5 k-mesh, bands at 4 k-points): 4 s on 4 vCPUs (AMD EPYC).", "Our DFT code, r²SCAN DFPT Γ-point phonons, permittivity and Born charges with their ground state (10 atoms, 4×4×4 k-mesh, further k-points of its own for the field's response): 63 s on 4 vCPUs (Intel Xeon Platinum 8488C).", "pydefect, finite-size charge corrections, 15 runs: 2 to 3 s each on 4 vCPUs, summing to 31 s.", "Its runs, timed or not, include those on the perfect crystal, and the semilocal search for the defect's structures."]}}